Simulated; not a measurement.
{"formula": "KLi2LaCl6", "space_group": "R3", "property": "refractive index and optical absorption", "method": {"name": "r²SCAN+rVV10 by independent particles, moved to HSE06's gap, without excitons, local fields, phonons or spin–orbit coupling", "program": "dft", "known_error": "In our tests on 54 crystals with direct gaps over 1.2 eV, it missed the refractive index measured below the gap by 3% on average, while Abbe numbers were about a quarter too high, and absorption near the edge was often only half the measured."}, "notes": ["r²SCAN+rVV10 misplaces the f levels of La, so the transitions from or to them are unreliable.", "The onsets rest on HSE06's gap, which is too narrow in such halides, and leave out excitons, which lower a real edge and so take back part of that error. In our tests on five, that gap lay from 1.5 eV under the measured edge of absorption to 0.3 above it.", "The remaining notes are on the crystal's structure and ground state.", "The gap of a halide in r²SCAN+rVV10 is typically 25 to 35% too narrow, by our tests."], "caution": "Some of these results are doubtful; see the notes after them.", "values": {"refractive_index_at_long_wavelengths": 1.7, "electronic_permittivity": 2.88, "refractive_index_at_589_nm": 1.72, "refractive_index_at_589_nm_by_polarisation": {"across c": 1.72, "along c": 1.71}, "birefringence_at_long_wavelengths": 0.015, "birefringence_at_589_nm": 0.015, "abbe_number": 49, "onset_of_direct_absorption_at_1_per_μm_eV": 6.41, "onset_above_band_gap_eV": 0.05, "onset_of_direct_absorption_at_10_per_μm_eV": 6.49, "direct_absorption_at_589_nm_per_μm": 0, "efficiency_of_an_ideal_solar_cell_0.5_μm_thick_by_direct_absorption_percent": 0.0}, "structure": {"cell": {"a": 6.893, "c": 17.548}, "sites": [["K", "3a", 0, 0, 0], ["Li", "3a", 0, 0, 0.227], ["Li", "3a", 0, 0, 0.7313], ["La", "3a", 0, 0, 0.5228], ["Cl", "9b", -0.0006, 0.3863, 0.4727], ["Cl", "9b", 0.0988, 0.7572, 0.3029]], "relaxed_in": "r²SCAN+rVV10", "starting_structure": "a calculated one from the Alexandria database"}, "ground_state": {"method": "r²SCAN+rVV10", "program": "dft", "energy_above_hull_meV_per_atom": 73, "magnetic_order": "none"}, "notes_on_the_results": {"notes": ["Every transition is moved up by 1.62 eV, which makes the least direct gap 6.36 eV, as in HSE06. That is also its band gap.", "The transition across r²SCAN+rVV10's least direct gap, at Γ, is weak: its Kane energy 2|p|²/m is 0.03 eV, as a mean over polarisations (0.00 across c and 0.10 along c). The first transition at that point whose mean Kane energy is 1 eV or more lies 1.06 eV higher.", "The polarisations' onsets lie close together: their spread, from where one reaches 1 per μm to where all do, is 0.04 eV.", "Up to 13 eV, the mean ε₂, smoothed by 0.1 eV, has peaks of 1.2 at 6.7 eV, 3.8 at 9.3 eV and 4.2 at 10.9 eV.", "Spin–orbit coupling, which is left out, narrows the least direct gap by 0.05 eV, and may move the onsets by as much."]}, "run_times": {"this_property": ["HSE06 single point with band energies (10 atoms, 3×3×3 k-mesh, bands at 3 k-points): 26 s on 16 vCPUs (Intel Xeon).", "r²SCAN+rVV10 single point with independent-particle optics (10 atoms, 4×4×4 k-mesh, 91 bands, k·p interpolation between the k-points): 50 s on 4 vCPUs (Intel Xeon).", "r²SCAN+rVV10 single point with independent-particle optics (10 atoms, 4×4×4 k-mesh, 1 k-point for the optics, 38 empty bands): 17 s on 4 vCPUs (AMD EPYC).", "Together these used 11 vCPU-minutes."]}}